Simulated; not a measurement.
{"formula": "BaMgWF7", "space_group": "P2_1/c", "property": "relaxed structure and formation energy", "method": {"name": "r²SCAN+U (U = 3 eV on W)", "program": "dft", "known_error": "On oxides and halides with a U in our tests, it missed measured formation enthalpies by 0.03 eV per atom and volumes by 1% on average. Its competing phases and elements may have used any of our builds. Put on one zero, their energies agreed within 0.13 meV per atom in nine of ten, but about one magnetic run in fifty ended in another state."}, "notes": ["The values with spin–orbit coupling rest on a further run, with no atom moved and the spins started along c. All the others leave it out.", "The hull is built from a list of measured and predicted phases of these elements, in the same method. Most of those were relaxed by a learned potential and then loosely by DFT, which in a few left the potential's cell as it was.", "The energies of the metals with a U, and of O₂, F₂ and Cl₂, each have a shift that is fitted to measured formation enthalpies.", "In our tests on fluorides of Cr and Co, the method favoured the metal's higher valence by about 0.2 eV per metal atom, which bears on the energy above the hull.", "A label such as F1 counts that element's sites, in the structure's order.", "The formation energy is relative to bcc Ba, hcp Mg, W's fitted energy and F₂'s fitted energy.", "Our list of phases has no other structure of this formula, so none was compared.", "The formation energy isn't corrected for spin–orbit coupling.", "The gap in r²SCAN+U may be too narrow, but a U on Mo or W can also open a gap in a crystal that is really a metal.", "The magnetic orders were compared without spin–orbit coupling, which is strong on W, and can change which is lowest.", "r²SCAN+U can choose the wrong magnetic order, or give one to a crystal that really has none."], "caution": "Some of these results are doubtful; see the notes after them.", "structure": {"cell": {"a": 5.593, "b": 10.131, "c": 9.777, "beta": 92.45}, "sites": [["Ba", "4e", 0.2361, 0.1729, 0.0042], ["Mg", "4e", 0.1844, 0.6098, 0.8084], ["W", "4e", 0.3052, 0.6107, 0.1822], ["F", "4e", 0.0099, 0.7184, 0.2467], ["F", "4e", 0.1002, 0.5397, 0.6316], ["F", "4e", 0.1308, 0.0623, 0.6226], ["F", "4e", 0.2391, 0.6989, 0.9898], ["F", "4e", 0.3683, 0.0408, 0.3762], ["F", "4e", 0.3953, 0.5408, 0.3737], ["F", "4e", 0.4711, 0.7139, 0.7455]], "relaxed_in": "r²SCAN+U (U = 3 eV on W)", "before_relaxation": {"source": "a calculated one from the Alexandria database", "space_group": "P2_1/c", "cell": {"a": 5.748, "b": 10.332, "c": 9.959, "beta": 92.38}, "sites": [["Ba", "4e", 0.2327, 0.1687, 0.0051], ["Mg", "4e", 0.1849, 0.6098, 0.8085], ["W", "4e", 0.3048, 0.6095, 0.1826], ["F", "4e", 0.0121, 0.7181, 0.247], ["F", "4e", 0.0969, 0.5398, 0.6326], ["F", "4e", 0.1281, 0.0625, 0.6248], ["F", "4e", 0.236, 0.6957, 0.9901], ["F", "4e", 0.3685, 0.0399, 0.3741], ["F", "4e", 0.3969, 0.5418, 0.3758], ["F", "4e", 0.4675, 0.7138, 0.7439]]}}, "values": {"formation_energy_eV_per_atom": -3.434, "energy_above_hull_meV_per_atom": 42, "band_gap_eV": 4.23, "gap_is_direct": true, "least_direct_gap_eV": 4.23, "density_g_per_cm3": 5.74, "volume_Å3_per_atom": 13.84, "magnetic_order": "antiferromagnetic", "kind_of_order_is_decided_in_this_method": false, "net_moment_μB_per_formula_unit": 0.0, "band_gap_with_spin_orbit_eV": 4.11, "dimensions_of_bonding": 3, "is_polar": false, "nearest_neighbours_Å": {"Mg–F": 1.91, "W–F": 2.04, "Ba–F": 2.62}, "neighbours": {"Ba": "12 F at 2.62 to 3.26 Å [BaF₁₂ anticuboctahedron]", "Mg": "6 F at 1.91 to 2.07 Å [MgF₆ octahedron, angles 81 to 99°]", "W": "6 F at 2.04 to 2.10 Å [WF₆ octahedron, angles 79 to 99°]", "F1, F4 and F7": "1 Mg at 2.00 to 2.07 Å, 1 W at 2.09 to 2.10 Å and 2 Ba at 2.89 to 3.21 Å", "F2": "1 Mg at 1.91 Å and 2 Ba at 2.62 and 2.63 Å", "F3 and F5": "1 Mg at 1.94 to 1.97 Å, 1 W at 2.06 to 2.08 Å and 1 Ba at 2.99 to 3.26 Å", "F6": "1 W at 2.04 Å and 2 Ba at 2.68 and 2.69 Å"}, "shortest_distances_of_other_pairs_Å": {"Mg–W": 3.17, "Ba–Mg": 3.76, "Ba–W": 3.89}, "lowest_mixture_of_other_formulas": [{"formula": "BaWF6", "space_group": "C2/m", "share_of_atoms": 0.6, "formation_energy_eV_per_atom": -3.339, "structure_is_by_analogy": true}, {"formula": "Ba2Mg7F18", "space_group": "P-1", "share_of_atoms": 0.338, "formation_energy_eV_per_atom": -3.936, "structure_is_by_analogy": true}, {"formula": "MgF2", "space_group": "P4_2/mnm", "share_of_atoms": 0.037, "formation_energy_eV_per_atom": -3.849, "structure_is_from": "the Materials Project"}, {"formula": "W", "share_of_atoms": 0.025}], "energy_above_that_mixture_meV_per_atom": 42}, "notes_on_the_results": {"notes": ["DFT reaches this structure both by itself and after a learned potential has taken the relaxation's first steps. No distortion of lower symmetry was looked for, except any that an order of spins or orbitals brings, so the crystal may be unstable against one.", "The lowest orders that were compared lie within 1 meV per magnetic atom of each other, so in this method the crystal would order only below about 10 K, if at all, unless other pairs of spins couple more strongly.", "Through its 12 F, Ba shares faces with 1 Mg and 1 W, edges with 4 Ba, 2 Mg and 2 W, and corners with 2 Ba, 3 Mg and 3 W. Through its 6 F, Mg shares a face with 1 Ba, edges with 2 Ba and 1 W, and corners with 3 Ba and 3 W. Through its 6 F, W shares a face with 1 Ba, edges with 2 Ba and 1 Mg, and corners with 3 Ba and 3 Mg.", "The lowest calculated mixture of competing phases rests on the fitted energy of W, with which that metal's compounds are usually off by 0.1 eV for each of its atoms, and seldom by over 0.3. Alloys and other metal-rich compounds of W are left out in r²SCAN+U, and one of them might lower the mixture.", "The magnetic order is undecided, since the lowest states are too close to rank with confidence.", "The gap depends on the order: in r²SCAN+U and on the same k-points, another state, with a net moment of 1.5 μB per formula unit, has a gap that is 0.16 eV narrower.", "Occupations of the d shells' natural orbitals, out of 1 for each spin, with U = 3 eV on W: W, majority 0.99 × 3, 0.22, 0.21 and minority 0.20, 0.19, 0.09 × 2, 0.08.", "The band gap is direct, at Γ. The valence bands are as high at the zone-boundary point k = (0.5, 0, −0.5), to within 0.01 eV. Here k is in the reciprocal axes of the conventional cell.", "Its band edges weren't searched for again with spin–orbit coupling, so its gap with that may be too wide."]}, "run_times": {"relaxation_and_ground_state": ["The learned potential PET-MAD, first guess at the structure, which DFT may not use (40 atoms): 16 s on 4 vCPUs (Intel Xeon).", "r²SCAN+U single point, 19 runs (spin-polarised): from 7 s (40 atoms, 16 k-points, light settings) to 72 s (40 atoms, 72 k-points) on 16 vCPUs (AMD EPYC), summing to 7.3 min.", "r²SCAN+U single point (40 atoms, 16 k-points, light settings): 38 s on 4 vCPUs (Intel Xeon).", "r²SCAN+U relaxation, 3 runs (40 atoms, spin-polarised): from 14 s (16 k-points, 2 steps) to 38 s (20 k-points, 8 steps) on 16 vCPUs (AMD EPYC), summing to 78 s.", "r²SCAN+U single point with band energies, 3 runs (40 atoms, spin-polarised): from 24 s (12 k-points, bands at 14 k-points) to 2.6 min (72 k-points, bands at 75 k-points) on 16 vCPUs (AMD EPYC), summing to 4.5 min.", "r²SCAN+U+SOC single point with band energies (40 atoms, 12 k-points, bands at 14 k-points): 3.8 min on 16 vCPUs (Intel Xeon).", "Together these used 4.6 vCPU-hours."]}}